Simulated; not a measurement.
{"material": "amorphous Ta₆₇Nb₂₄La₉ oxide", "family": "optical oxide films and glasses", "design": {"base": "Ta", "second": "Nb", "second_percent": 24, "third": "La", "third_percent": 9, "fourth": null, "fourth_percent": 0}, "nominal_atomic_percent": {"La": 2.64, "Nb": 7.04, "O": 70.67, "Ta": 19.65}, "method": "One cell of this glass, which learned potentials quenched from the melt and DFT then relaxed. One cell's values scatter about the glass's. Springs kept the hot anions from pairing. So fast a quench leaves more disorder than a real glass has, and the composition may really crystallise or unmix. VASP then calculated the cells in r²SCAN+rVV10 at one k-point, without spin. A cell counts as relaxed if no force is over 0.15 eV/Å. A learned potential proposes how the ions follow a strain or a field, and directions in which it slides are pinned. That can leave one cell's modulus a fifth too high. The moduli are Voigt's averages, an upper bound. Neighbours are counted within 1.32 times the cation's usual distance to its three nearest anions, and their means are over the cations. The mean bond length averages each kind of bond's median. The formation energy is from the elements' crystals and molecules, whose runs had their own cutoff and k-meshes, with no correction. The electrons' responses are plain r²SCAN's. The spectrum is of independent electrons on a finer mesh, with the empty bands raised by HSE06's shift. Tauc's line is fitted where α is 30,000 to 200,000 per cm, and no gap is given where it ends well below the cells' lowest transitions. The index is at 633 nm, from ε∞ in a finite field, with that spectrum's dispersion.", "check_against_measurements": {"summary": "Against measurements on dense films and bulk glasses of oxides and oxynitrides, this method's mean error, and its root-mean-square error in a change, were: density 1% low and 5% (45 cases); Young's modulus 18% low and 21% (29 cases); index 1% high and 3% (34 cases); dielectric constant κ 3% low and 37% (76 cases); Tauc gap 13% low and 23% (31 cases, and 1 with no value). Over amorphous materials of all sorts, they were 1% high and 2% for 50 bond lengths, and 1% high and 13% for 53 coordination numbers. No formation energy or thermal conductivity was compared.", "properties": {"density": {"bar": "met", "least_change_taken_as_resolved": "12%"}, "Young's modulus": {"bar": "missed, with an error in a change of 21% (23% among films), against a bar of 11% and 64% for predicting no change", "least_change_taken_as_resolved": "26%"}, "refractive index": {"bar": "missed, with an error in a change of 4.1% among films, against a bar of 3.5% and 19% for predicting no change", "least_change_taken_as_resolved": "7%"}, "dielectric constant κ": {"bar": "missed, with an error in a change of 37% (45% among films), against a bar of 15% and 90% for predicting no change", "least_change_taken_as_resolved": "57%"}, "Tauc gap": {"bar": "missed, with an error in a change of 23%, against a bar of 9% and 39% for predicting no change", "least_change_taken_as_resolved": "26%"}, "mean bond length": {"bar": "missed, with an error in a change of 2.7% among films, against a bar of 2% and 22% for predicting no change", "least_change_taken_as_resolved": "4%"}, "mean coordination number": {"bar": "missed, with an error in a change of 13% (15% among films), against a bar of 10% and 69% for predicting no change", "least_change_taken_as_resolved": "17%"}}}, "atoms_in_the_cell": {"La": 3, "Nb": 7, "O": 72, "Ta": 20}, "density_g_per_cm3": 6.743, "youngs_modulus_gpa": 99.183, "mean_coordination": 6.0, "mean_bond_length_angstrom": 2.043, "formation_energy_ev_per_atom": -3.044, "bulk_modulus_gpa": 75.606, "shear_modulus_gpa": 38.702, "failures": [], "structure_from_the_learned_potential": {"cubic_cell_side_angstrom": 11.388, "positions_angstrom": {"La": [[2.014, 4.997, 2.848], [7.819, 9.625, 9.737], [4.187, 6.327, 9.02]], "Nb": [[8.952, 8.486, 1.342], [2.207, 6.404, 6.079], [11.131, 10.516, 10.423], [2.195, 7.938, 0.555], [5.619, 5.004, 1.15], [3.775, 9.564, 6.691], [10.396, 4.901, 5.381]], "O": [[1.207, 0.07, 9.716], [3.715, 7.546, 6.751], [8.394, 8.107, 8.129], [2.23, 7.4, 4.232], [10.986, 2.116, 10.444], [4.015, 2.588, 6.743], [8.148, 3.014, 10.122], [3.166, 1.345, 8.697], [10.976, 9.47, 8.735], [1.875, 3.845, 9.69], [10.118, 4.394, 2.987], [5.478, 0.839, 1.906], [10.286, 8.086, 2.582], [3.737, 5.251, 4.802], [4.095, 11.381, 6.137], [10.282, 4.978, 7.091], [3.585, 8.515, 1.916], [7.887, 8.611, 5.531], [9.736, 1.093, 4.94], [5.847, 7.989, 8.716], [2.7, 6.737, 10.649], [1.24, 9.217, 2.161], [6.591, 1.32, 6.805], [5.774, 9.252, 6.358], [10.425, 10.161, 3.862], [9.648, 2.646, 1.26], [11.275, 1.374, 2.842], [1.051, 7.42, 7.045], [8.825, 3.627, 5.077], [9.359, 2.136, 7.332], [2.334, 9.56, 8.139], [2.653, 5.048, 7.355], [0.904, 5.369, 5.035], [6.371, 6.077, 6.564], [10.506, 4.856, 11.207], [2.1, 9.502, 5.702], [11.231, 11.059, 0.834], [8.508, 10.413, 1.713], [8.098, 1.718, 3.063], [11.241, 3.013, 4.96], [6.049, 5.261, 10.455], [7.218, 8.41, 0.233], [3.916, 4.58, 1.519], [1.266, 3.451, 1.213], [4.483, 10.579, 8.476], [4.314, 9.473, 4.399], [5.803, 1.496, 9.41], [6.267, 3.692, 5.401], [9.656, 6.563, 4.734], [1.03, 2.558, 7.248], [5.326, 6.885, 0.93], [1.299, 6.629, 1.462], [6.063, 5.061, 3.027], [0.175, 11.304, 6.744], [4.478, 3.896, 8.907], [1.898, 10.998, 3.69], [9.44, 0.077, 10.049], [1.425, 9.313, 10.799], [5.775, 7.261, 4.336], [7.138, 3.853, 7.97], [3.88, 9.09, 10.825], [5.517, 2.97, 0.086], [7.532, 4.218, 1.166], [7.909, 8.441, 3.191], [5.953, 10.492, 11.106], [5.892, 9.644, 2.337], [10.529, 8.804, 5.983], [3.642, 0.427, 11.102], [9.842, 8.988, 11.132], [6.981, 10.927, 4.22], [8.791, 6.545, 1.215], [7.512, 1.013, 0.418]], "Ta": [[5.374, 8.812, 0.741], [0.278, 10.883, 2.728], [6.168, 3.552, 9.663], [5.572, 5.387, 4.817], [4.781, 1.046, 7.529], [5.435, 0.989, 0.007], [7.206, 0.183, 2.477], [0.533, 3.612, 10.969], [9.517, 8.395, 4.382], [2.6, 9.14, 3.632], [2.628, 3.114, 8.013], [2.929, 10.571, 9.806], [6.882, 7.79, 7.159], [9.074, 1.777, 11.045], [0.481, 9.406, 7.097], [9.851, 2.404, 3.489], [7.61, 2.882, 6.491], [6.299, 9.076, 4.304], [9.261, 4.773, 1.304], [10.86, 1.635, 6.378]]}}, "structure_relaxed_by_dft": {"cubic_cell_side_angstrom": 11.286, "positions_angstrom": {"La": [[2.072, 4.949, 2.842], [7.987, 9.176, 9.391], [4.259, 6.335, 9.028]], "Nb": [[8.868, 8.488, 1.311], [2.204, 6.345, 6.083], [11.011, 10.677, 10.322], [2.137, 7.946, 0.438], [5.572, 5.004, 1.072], [3.753, 9.475, 6.571], [10.326, 4.945, 5.414]], "O": [[1.149, 0.164, 9.376], [3.731, 7.476, 6.692], [8.318, 7.602, 7.774], [2.231, 7.278, 4.174], [10.9, 1.745, 10.48], [4.062, 2.575, 6.71], [8.144, 3.075, 10.1], [3.191, 1.244, 8.595], [10.719, 9.492, 8.661], [1.942, 3.536, 9.774], [10.085, 4.432, 2.902], [5.304, 0.867, 1.892], [10.189, 8.141, 2.577], [3.714, 5.135, 4.873], [4.04, 11.285, 5.965], [10.248, 4.973, 7.124], [3.547, 8.518, 1.807], [7.871, 8.764, 5.512], [9.192, 1.394, 5.185], [5.897, 7.966, 8.548], [2.451, 6.832, 10.32], [1.17, 9.115, 2.132], [6.627, 1.068, 6.677], [5.728, 9.216, 6.285], [10.314, 10.152, 3.995], [9.556, 2.599, 1.299], [10.987, 1.325, 3.063], [1.063, 7.36, 7.056], [8.729, 3.807, 4.976], [9.391, 2.172, 7.513], [2.297, 9.482, 8.025], [2.577, 5.003, 7.397], [0.928, 5.296, 5.017], [5.983, 5.735, 6.844], [10.553, 4.618, 11.036], [2.047, 9.398, 5.587], [11.085, 11.068, 0.874], [8.431, 10.405, 1.804], [7.879, 1.814, 3.082], [11.084, 2.99, 4.954], [6.186, 5.224, 10.282], [7.181, 8.366, 0.193], [3.861, 4.54, 1.344], [1.279, 3.229, 1.386], [4.475, 10.451, 8.318], [4.295, 9.198, 4.335], [5.768, 1.502, 9.286], [6.288, 3.466, 5.258], [9.508, 6.539, 4.724], [1.062, 2.557, 7.242], [5.15, 6.858, 0.628], [1.396, 6.576, 1.414], [5.817, 5.232, 2.998], [0.126, 11.209, 6.575], [4.438, 3.908, 8.867], [1.907, 10.927, 3.597], [9.151, 0.038, 9.942], [1.383, 9.465, 10.688], [6.104, 7.097, 4.824], [7.146, 3.526, 7.772], [3.822, 9.035, 10.612], [5.527, 3.0, 0.037], [7.475, 4.299, 1.289], [7.781, 8.283, 3.14], [5.883, 10.464, 10.952], [5.844, 9.59, 2.287], [10.486, 8.637, 5.97], [3.512, 0.48, 11.039], [9.81, 9.008, 11.056], [6.845, 10.86, 4.232], [8.96, 6.546, 1.002], [7.364, 1.074, 0.514]], "Ta": [[5.31, 8.809, 0.633], [0.228, 10.796, 2.753], [6.214, 3.522, 9.458], [5.556, 5.184, 4.904], [4.82, 0.973, 7.379], [5.319, 1.031, 11.269], [7.046, 0.243, 2.463], [0.585, 3.281, 11.013], [9.413, 8.379, 4.39], [2.546, 9.029, 3.553], [2.701, 3.106, 8.013], [2.88, 10.601, 9.621], [6.71, 7.523, 6.885], [8.923, 1.712, 10.983], [0.464, 9.348, 7.086], [9.622, 2.521, 3.496], [7.725, 2.563, 6.262], [6.276, 9.03, 4.245], [9.248, 4.752, 1.205], [10.798, 1.7, 6.423]]}}, "run_times": ["melt and quench on the learned potential PET-MAD-S 1.6 (with VASP's single points, to correct its pressure), 6 runs (96 to 102 atoms): 7,634 to 10,477 s each on 4 vCPUs (AMD EPYC).", "r²SCAN+rVV10 relaxation in VASP, 6 runs (96 to 102 atoms): 1,153 to 2,559 s each on 16 vCPUs (AMD EPYC, Intel Xeon).", "r²SCAN response to a field in VASP, 4 runs (96 to 102 atoms): 2,369 to 3,581 s each on 16 vCPUs (AMD EPYC, Intel Xeon).", "r²SCAN+rVV10 force constants in VASP, 4 runs (96 to 102 atoms): 687 to 1,229 s each on 16 vCPUs (AMD EPYC, Intel Xeon).", "r²SCAN+rVV10 elastic constants in VASP, 6 runs (96 to 102 atoms): 1,086 to 2,505 s each on 16 vCPUs (AMD EPYC, Intel Xeon).", "HSE06 levels in VASP, 4 runs (96 to 102 atoms): 272 to 457 s each on 16 vCPUs (AMD EPYC, Intel Xeon).", "r²SCAN optical spectrum in VASP, 4 runs (96 to 102 atoms): 619 to 1,453 s each on 16 vCPUs (AMD EPYC, Intel Xeon).", "r²SCAN response to a field in VASP (again, by damped steps, as the Born charges had missed their sum rule) (96 atoms): 3,916 s on 16 vCPUs (Intel Xeon)."]}